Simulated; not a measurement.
{"formula": "Cs2NaAlSb2", "space_group": "Ibam", "property": "band gap under pressure", "method": {"name": "r²SCAN+rVV10, from cells of slightly less and more volume with the shape and atoms relaxed, at 0 K", "program": "dft", "known_error": "In our tests of r²SCAN on nine mostly stiff crystals without moments, the gap's dE/d ln V was on average 1.0 eV from the measured one and its dE/dP 7 meV per GPa, though a soft crystal's error per GPa can be many times that."}, "notes": ["The slopes leave out spin–orbit coupling, which can change them.", "The remaining notes are on the crystal's structure and ground state.", "The gap in r²SCAN+rVV10 is typically 20 to 30% too narrow, by our tests.", "With spin–orbit coupling a gap in r²SCAN+rVV10 is usually too narrow, so it needn't be nearer the real one than the gap without."], "caution": "Some of these results are doubtful; see the notes after them.", "structure": {"cell": {"a": 7.302, "b": 16.912, "c": 7.082}, "sites": [["Cs", "8j", 0.2282, 0.173, 0], ["Na", "4a", 0, 0, 0.25], ["Al", "4b", 0.5, 0, 0.25], ["Sb", "8j", 0.2047, 0.4121, 0]], "relaxed_in": "r²SCAN+rVV10", "starting_structure": "a calculated one, made by putting other elements into a structure from the Materials Project or the Crystallography Open Database and relaxing it with the learned potential PET-OMat"}, "values": {"gap_slope_with_pressure_meV_per_GPa": 20.2, "gap_slope_with_log_volume_eV": -0.39, "least_direct_gap_slope_with_log_volume_eV": -0.35, "hydrostatic_bulk_modulus_GPa": 19.3}, "ground_state": {"method": "r²SCAN+rVV10", "program": "dft", "energy_above_hull_meV_per_atom": 0, "band_gap_eV": 1.47, "band_gap_with_spin_orbit_eV": 1.36, "magnetic_order": "none"}, "notes_on_the_results": {"notes": ["With 2% less and more volume (steps of 0.02 in ln V), and the shape and atoms relaxed, the pressure changes by +0.41 and −0.36 GPa, which is a bulk modulus of 19.3 GPa. Each 1% of volume changes a by 0.36%, b by 0.37% and c by 0.28%.", "The r²SCAN+rVV10 gap changes by +6 meV when squeezed and by −10 meV when stretched, so dE/d ln V is −0.39 eV and dE/dP is 20.2 meV per GPa.", "The least direct gap changes by +5 meV when squeezed and by −9 meV when stretched, so its dE/d ln V is −0.35 eV and its dE/dP is 18.3 meV per GPa. The two sides differ, so that slope is rough.", "A slope of under 1 eV in the volume is within the method's error, so even its sign is unsure."]}, "run_times": {"this_property": ["r²SCAN+rVV10 relaxation in a fixed cell, 6 runs (12 atoms, 96 k-points): from 5 s (3 steps) to 13 s (1 step) on 16 vCPUs, summing to 55 s.", "r²SCAN+rVV10 single point with band energies, 3 runs (12 atoms, 24 k-points, bands at 26 k-points): 3 to 6 s each on 16 vCPUs (AMD EPYC), summing to 13 s.", "Together these used 18 vCPU-minutes."]}}